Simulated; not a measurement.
{"formula": "Cu3Mn3Se8", "space_group": "R-3m", "property": "Bader charges", "method": {"name": "r²SCAN, with Bader's analysis of the density", "program": "our DFT code", "known_error": "In our tests on over 100 crystals, our DFT code's and VASP's mean charges of an element differed by 0.01 e in the median, and by about 0.3 e at most, in perchlorates, where our DFT code's match a calculation with all the electrons."}, "notes": ["Sites are numbered by element in the order of the structure's list, and are given only where an element's atoms differ by 0.05 e or more.", "A Bader charge is not an oxidation state: in a salt it's usually smaller, and in an alloy it also counts how the atoms share the space.", "Our own script averages the atoms' charges, and gives any maximum of the density on a bond between two like atoms of a non-metal or metalloid to those atoms.", "Electrons between the atoms, as in an electride, count as an atom's unless the density has a maximum there.", "The remaining notes are on the crystal's structure and ground state.", "Without a U, r²SCAN can turn an insulating sulfide or selenide with moments into a metal, as r²SCAN did GaV₄S₈ in our tests, though most such metals had no gap in HSE06 either.", "r²SCAN can give a metal moments that are too large, or that the real one lacks, and can choose the wrong order."], "values": {"mean_charges_e": {"Cu": 0.52, "Mn": 1.17, "Se": -0.63}, "charges_of_unlike_sites_e": {"Cu1": 0.6, "Cu2": 0.48, "Se1": -0.68, "Se2": -0.62}, "mean_basin_volumes_Å3": {"Cu": 13.8, "Mn": 10.6, "Se": 25.8}}, "structure": {"cell": {"a": 7.332, "c": 18.035}, "sites": [["Cu", "3a", 0, 0, 0], ["Cu", "6c", 0, 0, 0.3784], ["Mn", "9d", 0.5, 0, 0.5], ["Se", "6c", 0, 0, 0.2448], ["Se", "18h", 0.1563, 0.8437, 0.0865]], "relaxed_in": "r²SCAN", "starting_structure": "a calculated one from the Alexandria database"}, "ground_state": {"method": "r²SCAN", "program": "our DFT code", "energy_above_hull_meV_per_atom": 27, "magnetic_order": "ferromagnetic"}, "run_times": {"this_property": ["Our DFT code, r²SCAN single point with Bader charges (14 atoms, 400 k-points, spin-polarised): 74 s on 16 vCPUs (AMD EPYC)."]}}